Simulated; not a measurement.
{"formula": "La2AgAl4Si3", "space_group": "P-4m2", "property": "optical response and colour of a metal", "method": {"name": "r²SCAN", "program": "dft", "known_error": "In our tests on 21 metals, its reflectance near 633 nm missed the measured one by 4 percentage points in the median, but by 19 to 28 in copper, TiN and AuAl₂, and in an earlier test by 38 in VN."}, "notes": ["The spectrum is that of independent particles, without local fields or spin–orbit coupling. The free electrons' damping isn't calculated, but taken as 0.1 eV. The transitions between bands are smeared by 0.1 eV, and their lifetimes, which would smooth peaks and dips, are left out.", "A reflectance is a flat surface's at normal incidence, and the colour is that of its mirror reflection in daylight. They and ε are means over polarisations. The film is free-standing and has that mean ε, and the sunlight is AM1.5G. The sphere is far smaller than the wavelength, and a value for a range is a mean over photon energy. The dip is the lowest clear local minimum from 390 to 750 nm, and its place is only rough.", "r²SCAN misplaces the f levels of La, so the transitions from or to them are unreliable.", "The lowest plasmon is taken as the first energy at which ε₁ rises through zero with an ε₂ under 2, or under 5 if that zero is sharp. The strongest peak of energy loss can lie far higher. Over 8 eV ε₁ often grazes zero, so the plasmon can be many eV wide, and another zero could have counted. Its energy hasn't been tested against measurement."], "structure": {"cell": {"a": 4.271, "c": 10.898}, "sites": [["La", "2g", 0, 0.5, 0.2486], ["Ag", "1a", 0, 0, 0], ["Al", "1c", 0.5, 0.5, 0.5], ["Al", "1d", 0, 0, 0.5], ["Al", "2g", 0, 0.5, 0.868], ["Si", "1b", 0.5, 0.5, 0], ["Si", "2g", 0, 0.5, 0.6341]], "relaxed_in": "r²SCAN", "starting_structure": "a calculated one from the Alexandria database"}, "values": {"unscreened_plasma_energy_of_free_electrons_eV": 3.95, "least_unscreened_plasma_energy_over_polarisations_eV": 3.71, "polarisation_of_plasmon_and_onset": "along c", "lowest_plasmon_eV": 14.12, "interband_onset_eV": null, "reflectance_percent": {"450 nm": 55, "550 nm": 58, "633 nm": 61, "650 nm": 62}, "permittivity_at_633_nm": {"ε1": -6.3, "ε2": 21}, "dip_in_reflectance": {"wavelength_nm": 460, "reflectance_percent": 54}, "interband_ε2": {"0.5 eV": 119, "0.75 eV": 69, "1 eV": 47, "1.25 eV": 33, "1.5 eV": 29, "2 eV": 21, "3 eV": 18, "5 eV": 7.2}, "plasmonic_quality_−ε1/ε2_at_633_nm": 0.3, "colour_CIELAB": {"L*": 81, "a*": 1, "b*": 3, "C*": 3}, "sunlight_absorbed_by_an_opaque_piece_percent": 35, "daylight_through_a_10_nm_film_percent": 22, "width_of_hyperbolic_range_eV": 0.0, "absorption_of_a_small_sphere_in_water_um2_per_um3": {"400 to 700 nm": 14, "700 to 1350 nm": 4.2}, "mean_interband_ε2_from_800_to_2500_nm": 53}, "ground_state": {"method": "r²SCAN", "program": "dft", "energy_above_hull_meV_per_atom": 113, "magnetic_order": "none"}, "notes_on_the_results": {"notes": ["The free electrons' plasma energy is 3.95 eV (3.7 across c and 4.4 along c). The plasmon is given for light polarised along c, where the crystal conducts best. With the transitions between bands, the lowest plasmon lies at 14.12 eV, where that polarisation's ε₁ rises through zero and ε₂, with the free electrons' part, is 0.28.", "For light polarised along c, the ε₂ of the transitions between bands is already over 1 at 0.3 eV, the lowest energy that is looked at, so no onset is given. A clear window, in which it stays under 1 just above the plasmon, is looked for only where the plasmon lies under 5 eV.", "At 633 nm, depending on the polarisation, it reflects 60% across c and 63% along c, a contrast of 3 points.", "The absorption of a small sphere of it in water has no strong, clear peak between 0.5 and 5 eV, but rises to 67 μm² per μm³ by 5 eV. The sphere's plasmon needs ε₁ near −3.5 and a small ε₂."]}, "run_times": {"this_property": ["r²SCAN single point with independent-particle optics (10 atoms, 294 k-points, 147-point k-mesh for the optics, 115 bands, k·p interpolation between the k-points): 1.8 min on 4 vCPUs (Intel Xeon)."]}}